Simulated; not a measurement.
{"formula": "CuAuSe3", "space_group": "Pnma", "property": "band gap", "method": {"name": "HSE06, without phonons or spin–orbit coupling, but for the values that name the coupling", "program": "dft", "known_error": "In our tests HSE06 closed several narrow gaps, of up to 0.3 eV, and an optical one of 0.75 eV. A zero can also be false where the real crystal has a lower symmetry."}, "notes": ["The calculation keeps the crystal's symmetry, so it could miss a gap that needs orbitals or charges to order, or atoms to pair.", "The change that spin–orbit coupling makes to the gap is from HSE06 made self-consistent with it."], "values": {"band_gap_eV": 0.0, "band_gap_with_spin_orbit_eV": 0.0}, "structure": {"cell": {"a": 6.56, "b": 8.647, "c": 8.121}, "sites": [["Cu", "4c", -0.0001, 0.25, 0.3901], ["Au", "4a", 0, 0, 0], ["Se", "4c", 0.3606, 0.25, 0.3792], ["Se", "8d", 0.1743, 0.6092, 0.3943]], "relaxed_in": "r²SCAN", "starting_structure": "a calculated one from the Alexandria database"}, "ground_state": {"method": "r²SCAN", "program": "dft", "energy_above_hull_meV_per_atom": 56, "band_gap_eV": 0.0, "band_gap_with_spin_orbit_eV": 0.0, "magnetic_order": "none"}, "notes_on_the_results": {"notes": ["The bands touch, cross or nearly do, so any gap is under 0.05 eV.", "The band edges aren't followed once the gap has closed, so how far the bands overlap or have crossed is unknown.", "With the coupling, the bands touch or nearly do, so any gap is under 0.05 eV."]}, "run_times": {"this_property": ["HSE06 single point with band energies, 3 runs (20 atoms, 36 k-points): from 82 s (bands at 10 k-points) to 1.9 min (bands at 9 k-points) on 32 vCPUs (Intel Xeon), summing to 4.8 min.", "HSE06 single point (20 atoms, 36 k-points): 50 s on 32 vCPUs (Intel Xeon).", "r²SCAN+SOC single point with band energies (20 atoms, 72 k-points, with a search for the band edges over many further k-points): 79 s on 16 vCPUs (AMD EPYC).", "HSE06+SOC single point with band energies (20 atoms, 36 k-points, bands at 3 k-points): 30 min on 8 vCPUs (Intel Xeon).", "Together these used 7.3 vCPU-hours."]}}